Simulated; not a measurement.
{"formula": "La3YIn", "space_group": "Cmcm", "property": "orbital make-up of the electronic states", "method": {"name": "r²SCAN, with Löwdin's projections of the states", "program": "our DFT code", "known_error": "In our tests on 61 crystals, our DFT code and VASP agreed within 0.05 eV on a centre and 1 point on a share nine times in ten, but another choice of orbitals often changes a share by 10 to 60% of itself, and typically moves a centre by 0.1 eV, or by 0.3 for an early metal's d and 0.7 for a metal's p."}, "notes": ["Our DFT code projects the states on free atoms' orbitals, made orthogonal by Löwdin's method, and our own script averages over energy, so counts and shares are approximate.", "A shell's centre is the mean energy of the middle 80% of its filled states, over all its element's atoms, and its marks are the means around their 10% and 90% points. Its count includes its share of the bonds, so a formally empty shell has one too.", "Energies are from the Fermi level, and states are counted down to −12 eV, or −17 for La 5d, Y 4d, In 5s and In 5p. A shell may have gaps between its marks, so its centre is a mean and needn't be a level. Weight in a distant band can pull a mark far out, and the centre too.", "Densities of states are of both spins, and are converged to about 5%, except beside narrow peaks and in dips. Those at the Fermi level are averaged over about 0.1 eV, so beside a steep edge they take in its tail.", "The rest of the states lies in shells that aren't named, such as most elements' outer s, or in no orbital, as between the atoms. Most metals' empty p shells aren't projected on, so their neighbours' counts and shares take in part of that weight.", "The d shells of La and Y are wide enough to take in part of the neighbours' states, so their weight in the filled states and at the Fermi level can be too high.", "The f shell of La is empty in the free atom, so its count is mixed in from other states, and its weight in the filled states and at the Fermi level depends much on the projection.", "These states are calculated without spin–orbit coupling, which would split In 5p."], "structure": {"cell": {"a": 4.891, "b": 27.085, "c": 4.905}, "sites": [["La", "4c", 0, 0.0515, 0.25], ["La", "4c", 0, 0.2522, 0.25], ["La", "4c", 0, 0.4398, 0.25], ["Y", "4c", 0, 0.6523, 0.25], ["In", "4c", 0, 0.8467, 0.25]], "relaxed_in": "r²SCAN", "starting_structure": "a calculated one from the Alexandria database"}, "values": {"filled_shells": {"La 5d": {"electrons_per_atom": 2.4, "centre_eV": -1.01, "lower_mark_eV": -2.8, "upper_mark_eV": -0.2}, "La 4f": {"electrons_per_atom": 0.1, "centre_eV": -0.64, "lower_mark_eV": -1.6, "upper_mark_eV": -0.1}, "Y 4d": {"electrons_per_atom": 1.8, "centre_eV": -1.04, "lower_mark_eV": -3.6, "upper_mark_eV": -0.2}, "In 5s": {"electrons_per_atom": 1.2, "centre_eV": -5.35, "lower_mark_eV": -5.8, "upper_mark_eV": -4.5}, "In 5p": {"electrons_per_atom": 2.2, "centre_eV": -1.44, "lower_mark_eV": -2.5, "upper_mark_eV": -0.5}}, "states_at_the_fermi_level_per_eV_per_atom": 1.37, "mean_states_per_eV_per_atom_in_ranges_from_the_fermi_level": {"−1.5 to 0 eV": 1.28, "−0.3 to 0 eV": 1.24, "0 to 0.3 eV": 1.1, "0 to 1.5 eV": 1.4}, "shares_at_the_fermi_level_percent": {"La 5d": 63, "Y 4d": 14, "La 4f": 7, "In 5p": 6, "the rest": 9}, "states_at_the_fermi_level_per_eV_per_atom_of_its_element": {"La 5d": 1.44, "La 4f": 0.16, "Y 4d": 0.97, "In 5s": 0.024, "In 5p": 0.44}}, "ground_state": {"method": "r²SCAN", "program": "our DFT code", "energy_above_hull_meV_per_atom": 60, "magnetic_order": "none"}, "notes_on_the_results": {"notes": ["Within 1.5 eV of the Fermi level the density of states, per eV and atom and averaged over about 0.1 eV, is highest (1.87) at the upper end of that range. Within 1.5 eV of the Fermi level it is lowest (1.01) at +0.20 eV."]}, "run_times": {"this_property": ["Our DFT code, r²SCAN single point with density of states (10 atoms, 448 k-points, 14×14×14 k-mesh for the density of states): 84 s on 16 vCPUs (AMD EPYC)."]}}